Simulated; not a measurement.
{"formula": "NaNiF3", "space_group": "Cmcm", "property": "Bader charges", "method": {"name": "r²SCAN+U (U = 2.4 eV on Ni), with Bader's analysis of the density", "program": "our DFT code", "known_error": "In our tests on over 100 crystals, our DFT code's and VASP's mean charges of an element differed by 0.01 e in the median, and by about 0.3 e at most, in perchlorates, where our DFT code's match a calculation with all the electrons."}, "notes": ["A Bader charge is not an oxidation state: in a salt it's usually smaller, and in an alloy it also counts how the atoms share the space.", "Our own script averages the atoms' charges, and gives any maximum of the density on a bond between two like atoms of a non-metal or metalloid to those atoms.", "The remaining notes are on the crystal's structure and ground state.", "The measured crystal that matches it was made under high pressure, and may be only metastable at normal pressure.", "A real form can lie above another if it is made at high pressure or temperature. DFT can also misrank two forms, as r²SCAN puts rutile above anatase, and hcp Co above bcc.", "In our tests on five chlorides and bromides, the gap in r²SCAN with a U was up to 1.5 eV too narrow. We have tested no fluoride, whose gap may be several eV too narrow.", "r²SCAN+U can choose the wrong magnetic order, or give one to a crystal that really has none."], "structure": {"cell": {"a": 3.007, "b": 9.968, "c": 7.353}, "sites": [["Na", "4c", 0, 0.2534, 0.25], ["Ni", "4a", 0, 0, 0], ["F", "4c", 0, 0.9233, 0.25], ["F", "8f", 0, 0.3707, 0.5586]], "relaxed_in": "r²SCAN+U (U = 2.4 eV on Ni)", "starting_structure": "a measured one from the Crystallography Open Database"}, "values": {"mean_charges_e": {"Na": 0.91, "Ni": 1.48, "F": -0.79}, "mean_basin_volumes_Å3": {"Na": 7.7, "Ni": 8.7, "F": 12.9}}, "ground_state": {"method": "r²SCAN+U", "program": "our DFT code", "energy_above_hull_meV_per_atom": 14, "magnetic_order": "antiferromagnetic"}, "notes_on_the_results": {"notes": ["The remaining notes are on the crystal's structure and ground state.", "The crystal lies 14 meV per atom above another structure of this formula, a measured one (COD 1546377) in space group Pnma."]}, "run_times": {"this_property": ["Our DFT code, r²SCAN+U single point with Bader charges (10 atoms, 400 k-points, spin-polarised): 26 s on 16 vCPUs (AMD EPYC)."]}}